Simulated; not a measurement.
{"series": "Binding of NH₂OH, to give Fe(III) with n × hydroxylamine, at a net charge of +3", "what_changes": "the number of ligands, n", "about": "These values are gathered from the members' own records, and the series may have further members that aren't given here. A pair of members is compared in the methods that have both. The methods disagree on it if two put it in opposite orders, each by more than any stated margin, and it's otherwise too close to tell if one is within that margin. Signs are counted likewise. A percentage is null where the mean size is within the margin. Agreement between methods doesn't show that they're right.", "quantities": [{"quantity": "log₁₀ K of binding, with 12 outer waters", "methods_and_checks": ["Single points in def2-TZVPD and SMD water, with any CCSD(T) in a local approximation (DLPNO) and near its basis limit, on B3LYP-D4's structures and vibrations of the lowest forms that a learned potential proposed, at 25 °C. Any CCSD(T) has ωB97M-V's outer waters. All methods share their arrangements, which scatter by about 6 kJ/mol a solute, so small differences between members may be chance. Against 553 binding constants that were measured, or follow from measured constants, ωB97M-V's values with 12 outer waters were 2.5 powers of ten off on average (50% of their mean size), with a mean error of +1.8. The other methods' average misses were: PBE0-D3(BJ) 3.3, r²SCAN-D4 2.9, CCSD(T) 2.5 (on 131). Between like-charged cases that differ only in the ion or the ligand, the 2741 changes were off by 67% of their measured mean size, and 92% of the 1754 of a power of ten or more had the right sign. Within one oxidation state, the 2708 changes were off by 67% of their measured mean size, and 92% of the 1736 of a power of ten or more had the right sign. The check of ωB97M-V, whose marks were 2 powers of ten, 50% and 85%, was missed."], "members": [{"member": "n = 1", "note": "[Fe(H₂O)₆]³⁺ + NH₂OH ⇌ [Fe(NH₂OH)(H₂O)₅]³⁺ + H₂O.", "ωB97M-V": 5.0, "PBE0-D3(BJ)": 6.6, "r²SCAN-D4": 6.4}, {"member": "n = 2", "note": "[Fe(NH₂OH)(H₂O)₅]³⁺ + NH₂OH ⇌ [Fe(NH₂OH)₂(H₂O)₄]³⁺ + H₂O.", "ωB97M-V": 2.0, "PBE0-D3(BJ)": 2.6, "r²SCAN-D4": 3.0}, {"member": "n = 3", "note": "[Fe(NH₂OH)₂(H₂O)₄]³⁺ + NH₂OH ⇌ [Fe(NH₂OH)₃(H₂O)₃]³⁺ + H₂O.", "ωB97M-V": 5.2, "PBE0-D3(BJ)": 5.5, "r²SCAN-D4": 5.4}], "agreement": {"margin": 0.5, "all methods": {"on_each_member's_sign": {"agree": 3, "disagree": 0}, "on_each_pair's_order": {"agree": 2, "disagree": 0, "too_close_to_tell": 1}}, "PBE0-D3(BJ) against ωB97M-V": {"on_each_member's_sign": {"agree": 3, "disagree": 0}, "on_each_pair's_order": {"agree": 2, "disagree": 0, "too_close_to_tell": 1}, "mean_difference": 0.833, "mean_absolute_difference_as_percent_of_the_mean_size": 20.5, "mean_absolute_difference_in_changes_between_members_as_percent_of_their_mean_size": 40.6}, "r²SCAN-D4 against ωB97M-V": {"on_each_member's_sign": {"agree": 3, "disagree": 0}, "on_each_pair's_order": {"agree": 2, "disagree": 0, "too_close_to_tell": 1}, "mean_difference": 0.867, "mean_absolute_difference_as_percent_of_the_mean_size": 21.3, "mean_absolute_difference_in_changes_between_members_as_percent_of_their_mean_size": 37.5}}}, {"quantity": "log₁₀ K of binding, with no outer waters", "methods_and_checks": ["Single points in def2-TZVPD and SMD water, with any CCSD(T) in a local approximation (DLPNO) and near its basis limit, on B3LYP-D4's structures and vibrations of the lowest forms that a learned potential proposed, at 25 °C. Each species' form was chosen by ωB97M-V, allowing for outer waters, and so needn't be its lowest without them, or in another method. Against 553 binding constants that were measured, or follow from measured constants, ωB97M-V's values with no outer waters were 9.3 powers of ten off on average (185% of their mean size), with a mean error of +9.3. The other methods' average misses were: PBE0-D3(BJ) 10.0, r²SCAN-D4 10.1, LC-ωPBE-D3(BJ) 10.4, CCSD(T) 9.1 (on 188). Between like-charged cases that differ only in the ion or the ligand, the 2741 changes were off by 121% of their measured mean size, and 93% of the 1754 of a power of ten or more had the right sign. Within one oxidation state, the 2708 changes were off by 120% of their measured mean size, and 93% of the 1736 of a power of ten or more had the right sign. The check of ωB97M-V, whose marks were 2 powers of ten, 50% and 85%, was missed."], "members": [{"member": "n = 1", "note": "[Fe(H₂O)₆]³⁺ + NH₂OH ⇌ [Fe(NH₂OH)(H₂O)₅]³⁺ + H₂O.", "ωB97M-V": 7.6, "PBE0-D3(BJ)": 9.0, "r²SCAN-D4": 10.1, "LC-ωPBE-D3(BJ)": 8.9}, {"member": "n = 2", "note": "[Fe(NH₂OH)(H₂O)₅]³⁺ + NH₂OH ⇌ [Fe(NH₂OH)₂(H₂O)₄]³⁺ + H₂O.", "ωB97M-V": 6.1, "PBE0-D3(BJ)": 7.2, "r²SCAN-D4": 7.8, "LC-ωPBE-D3(BJ)": 7.1}, {"member": "n = 3", "note": "[Fe(NH₂OH)₂(H₂O)₄]³⁺ + NH₂OH ⇌ [Fe(NH₂OH)₃(H₂O)₃]³⁺ + H₂O.", "ωB97M-V": 5.7, "PBE0-D3(BJ)": 6.7, "r²SCAN-D4": 6.9, "LC-ωPBE-D3(BJ)": 6.6}], "agreement": {"margin": 0.5, "all methods": {"on_each_member's_sign": {"agree": 3, "disagree": 0}, "on_each_pair's_order": {"agree": 2, "disagree": 0, "too_close_to_tell": 1}}, "PBE0-D3(BJ) against ωB97M-V": {"on_each_member's_sign": {"agree": 3, "disagree": 0}, "on_each_pair's_order": {"agree": 2, "disagree": 0, "too_close_to_tell": 1}, "mean_difference": 1.17, "mean_absolute_difference_as_percent_of_the_mean_size": 18.0, "mean_absolute_difference_in_changes_between_members_as_percent_of_their_mean_size": 21.1}, "r²SCAN-D4 against ωB97M-V": {"on_each_member's_sign": {"agree": 3, "disagree": 0}, "on_each_pair's_order": {"agree": 2, "disagree": 0, "too_close_to_tell": 1}, "mean_difference": 1.8, "mean_absolute_difference_as_percent_of_the_mean_size": 27.8, "mean_absolute_difference_in_changes_between_members_as_percent_of_their_mean_size": 68.4}, "LC-ωPBE-D3(BJ) against ωB97M-V": {"on_each_member's_sign": {"agree": 3, "disagree": 0}, "on_each_pair's_order": {"agree": 2, "disagree": 0, "too_close_to_tell": 1}, "mean_difference": 1.07, "mean_absolute_difference_as_percent_of_the_mean_size": 16.5, "mean_absolute_difference_in_changes_between_members_as_percent_of_their_mean_size": 21.1}}}, {"quantity": "the product's shortest bond from the centre to that ligand, in Å", "methods_and_checks": ["B3LYP-D4 in C-PCM water, with no outer waters. Each species' form was chosen by ωB97M-V, allowing for outer waters, and so needn't be its lowest without them, or in another method."], "members": [{"member": "n = 1", "note": "In [Fe(NH₂OH)(H₂O)₅]³⁺.", "B3LYP-D4": 1.902}, {"member": "n = 2", "note": "In [Fe(NH₂OH)₂(H₂O)₄]³⁺.", "B3LYP-D4": 1.924}, {"member": "n = 3", "note": "In [Fe(NH₂OH)₃(H₂O)₃]³⁺.", "B3LYP-D4": 1.971}]}]}